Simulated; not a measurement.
{"formula": "Ga2SeS2", "space_group": "Cc", "property": "piezoelectric response", "method": {"name": "r²SCAN, from the Berry phases and stresses of strained cells, the Born charges and the vibrations at Γ, at 0 K", "program": "dft", "known_error": "In our tests of r²SCAN on three crystals like wurtzite, d₃₃ was 2 to 20% from the measured one, and a soft crystal's coefficients, or those whose electrons' and atoms' parts largely cancel, can be much further off."}, "notes": ["The coefficients are the independent ones of one domain, in Voigt's notation, with x along a and y in the plane of a and b. e is for a held strain, and d for a free crystal. Both change sign in the inverted crystal.", "The remaining notes are on the crystal's structure and ground state.", "The gap in r²SCAN is typically 20 to 30% too narrow, by our tests."], "structure": {"cell": {"a": 11.375, "b": 6.634, "c": 7.21, "beta": 121.1}, "sites": [["Ga", "4a", 0, 0.0601, 0], ["Ga", "4a", 0.1631, 0.3959, 0.4982], ["Se", "4a", 0.0225, 0.4151, 0.106], ["S", "4a", 0.2011, 0.0909, 0.6407], ["S", "4a", 0.3643, 0.4217, 0.123]], "relaxed_in": "r²SCAN", "starting_structure": "a calculated one from the Open Quantum Materials Database"}, "values": {"largest_longitudinal_e_C_per_m2": 0.23, "largest_longitudinal_d_pC_per_N": 3.8, "largest_shear_d_pC_per_N": 7.7, "size_of_hydrostatic_d_pC_per_N": 4.2, "largest_longitudinal_g_mV_m_per_N": 47.3, "largest_thickness_coupling_k2_percent": 0.8, "largest_shear_thickness_coupling_k2_percent": 1.7, "largest_clamped_film_e31f_C_per_m2": 0.27, "largest_harvesting_figure_GPa": 0.71, "e_C_per_m2": {"e11": 0.19, "e12": 0.1, "e13": -0.1, "e15": 0.08, "e24": 0.12, "e26": 0.03, "e31": -0.09, "e32": -0.2, "e33": 0.2, "e35": -0.05}, "d_pC_per_N": {"d11": 3.4, "d12": 1.6, "d13": -1.7, "d15": 3.3, "d24": 5.2, "d26": 2.1, "d31": -1.2, "d32": -4.6, "d33": 3.1, "d35": -1.8}, "elastic_constants_GPa": {"C11": 59.8, "C12": 16.9, "C13": 16.5, "C22": 54.3, "C23": 22.3, "C33": 102, "C44": 24.2, "C55": 24.5, "C66": 21.1, "C15": -3.7, "C25": -0.6, "C35": -4.9, "C46": -2.1}}, "ground_state": {"method": "r²SCAN", "program": "dft", "energy_above_hull_meV_per_atom": 2, "magnetic_order": "none"}, "notes_on_the_results": {"notes": ["The longitudinal e is largest in size along (x, y, z) = (−0.26, 0.00, 0.96), at +0.23 C/m². Of that, +0.49 comes from the electrons with the atoms held, and −0.26 from the atoms' shifts, to which the vibration at 221 cm⁻¹ (57% Se and 39% Ga, by kinetic energy) gives −0.30.", "A plate's most nearly longitudinal thickness vibration has a coupling k² of up to 0.8%, with the plate's normal along (x, y, z) = (0.99, 0.00, 0.16). Along it, the static permittivity with the cell held is 8.4, and the stiffness against stretching is 58 GPa. A shear thickness vibration's k² is up to 1.7%, with the normal along (x, y, z) = (−0.90, 0.00, 0.44). Its motion is along (x, y, z) = (0.59, 0.00, 0.81), with an e of 0.22 C/m² in size and a stiffness at zero field of 28.6 GPa. The static permittivity along that normal is 10.7.", "In a film that its substrate holds in the plane, the transverse coefficient e₃₁,f, which is the charge on its faces for a stretch in the plane, is up to 0.27 C/m² in size, with the film's normal along (x, y, z) = (−0.37, 0.00, 0.93). With that normal, e₃₁,f is −0.27 C/m² for a stretch along (x, y, z) = (0.00, 1.00, 0.00), against −0.20 for one across that. Of the −0.27, −0.32 comes from the electrons with the atoms held, and +0.05 from the atoms' shifts. The harvesting figure e₃₁,f²/ε is up to 0.71 GPa, with the normal along (x, y, z) = (−0.33, 0.00, 0.94), where the film's relative permittivity is 11.9.", "In size, the largest longitudinal d is 3.8 pC/N, along (x, y, z) = (−0.31, 0.00, 0.95). The largest voltage coefficient g of a plate with electrodes on its faces, which is d over the free crystal's permittivity, both along its normal, is 47.3 mV m/N, along (x, y, z) = (0.98, 0.00, 0.20). The largest shear coefficient of any cut is 7.7 pC/N in size, with the field along (x, y, z) = (−0.72, 0.44, 0.54), and the shear in a plane that contains the field. The hydrostatic coefficient, which is the polarisation that an equal pressure on all sides gives, is 4.2 pC/N in size."]}, "run_times": {"this_property": ["r²SCAN DFPT Γ-point phonons, permittivity and Born charges with their ground state (10 atoms, 4×4×4 k-mesh, further k-points of its own for the field's response): 69 s on 16 vCPUs (Intel Xeon).", "r²SCAN single point with Berry-phase polarisation, 9 runs (10 atoms, 4×4×4 k-mesh): 18 to 30 s each on 4 vCPUs (Intel Xeon), summing to 3.5 min.", "Together these used 32 vCPU-minutes."]}}